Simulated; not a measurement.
{"formula": "Ti2NbIr5", "space_group": "Pbam", "property": "Mössbauer parameters", "of": {"nucleus": "193Ir"}, "method": {"name": "r²SCAN", "program": "dft", "known_error": "These runs use's own PAW data, which differ from the ground state's."}, "notes": ["Spin–orbit coupling is left out, which can move the gradients at and beside Ir. In our tests it moved some heavy elements' by next to nothing, and Bi's in Bi₂Se₃ by over half."], "structure": {"cell": {"a": 5.519, "b": 10.941, "c": 3.971}, "sites": [["Ti", "4g", 0.1923, 0.3586, 0], ["Nb", "2b", 0, 0, 0.5], ["Ir", "2d", 0, 0.5, 0.5], ["Ir", "4g", 0.2231, 0.118, 0], ["Ir", "4h", 0.0403, 0.754, 0.5]], "relaxed_in": "r²SCAN", "starting_structure": "a calculated one from the Alexandria database"}, "values": {"sites": {"Ir1": {"isomer_shift_mm_per_s": 0.86, "quadrupole_splitting_mm_per_s": 1.7, "Vzz_1e21_V_per_m2": 10.0, "asymmetry": 0.79, "Vzz_axis": "at 47° to its shortest bond (to Ti)"}, "Ir2": {"isomer_shift_mm_per_s": 0.9, "quadrupole_splitting_mm_per_s": -0.73, "Vzz_1e21_V_per_m2": -4.35, "asymmetry": 0.78, "Vzz_axis": "along c"}, "Ir3": {"isomer_shift_mm_per_s": 0.78, "quadrupole_splitting_mm_per_s": 0.99, "Vzz_1e21_V_per_m2": 6.21, "asymmetry": 0.46, "Vzz_axis": "along c"}}, "mean_isomer_shift_mm_per_s": 0.85}, "ground_state": {"method": "r²SCAN", "program": "dft", "energy_above_hull_meV_per_atom": 69, "magnetic_order": "none"}, "notes_on_the_results": {"notes": ["The parameters are for atoms at rest. Velocities are for the γ ray of 73 keV. The splitting has the sign of eQVzz, for the ground level's tabulated quadrupole moment Q of +751 mb (Stone, IAEA, INDC(NDS)-0833, 2021). A site's number counts its element's sites in the structure's order.", "By Löwdin's projections in the DFT code, Ir1's d orbitals hold 7.96 electrons, and dxy + dx²−y² − (dxz + dyz)/2 − dz² is −0.11, with z along the axis of Vzz; Ir2's d orbitals hold 7.94 electrons, and dxy + dx²−y² − (dxz + dyz)/2 − dz² is +0.04, with z along the axis of Vzz; Ir3's d orbitals hold 7.94 electrons, and dxy + dx²−y² − (dxz + dyz)/2 − dz² is −0.01, with z along the axis of Vzz. These counts move charge from anions to cations, so they compare only between sites with like neighbours, and to about 0.03 electron. A positive imbalance makes Vzz more positive, but uneven p orbitals, which aren't counted, often outweigh it.", "The isomer shift is against Ir metal, from the density at the nucleus by a straight line that is fitted to the measured shifts of 7 sites. So few sites make the known error itself unsure, and five of them are complex ions, which we calculated in salts of our own choice."]}, "run_times": {"this_property": ["r²SCAN single point with electric field gradients (16 atoms, 800 k-points): 4.3 min on 4 vCPUs (Intel Xeon).", "r²SCAN single point with electric field gradients on a coarser k-mesh as a check (16 atoms, 378 k-points): 80 s on 4 vCPUs (Intel Xeon).", "r²SCAN single point (16 atoms, 378 k-points): 33 s on 16 vCPUs (Intel Xeon).", "Together these used 31 vCPU-minutes."]}}